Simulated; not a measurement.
{"formula": "Ba2NCl", "space_group": "R-3m", "property": "Seebeck coefficient against doping and temperature", "of": {"carriers": "electrons"}, "method": {"name": "Boltzmann equation at a constant relaxation time, on HSE06's bands with spin–orbit coupling, as our own script fitted them to its levels and r²SCAN's", "program": "The DFT code and BoltzTraP2 26.3.1", "known_error": "In our only tests with gaps over 1 eV in r²SCAN, on three oxides and TiCoSb, whose gaps reach 2.2 eV, it fell short of all 14 measured coefficients, typically by a third."}, "notes": ["BoltzTraP2 interpolated the bands from 216 k-points that symmetry leaves distinct, and misses further points near the edges by about 1 meV.", "Each mass is that of one parabolic band with as many electrons and the same conductivity or Seebeck coefficient.", "The values without an axis are for grains of all orientations side by side.", "While one sign of carrier conducts, the coefficient depends on how the relaxation time changes with energy, and not on its length. The second set of values has scattering in proportion to the density of states, which in doped crystals missed measurements by more, nearly always falling short, and sometimes had the wrong sign.", "The highest power factor is sought among the dopings of 10¹⁷ to 10²¹ per cm³ that give the coefficient the carriers' own sign, and leave the Fermi level within 0.5 eV of the gap.", "Doping only moves the Fermi level in the static crystal's bands, which is crude at 10²¹ per cm³. Phonon drag and polarons are left out, and whether the crystal can be so doped or so heated isn't calculated.", "The remaining notes are on the crystal's structure and ground state.", "The gap in r²SCAN+rVV10 is typically 20 to 30% too narrow, by our tests."], "structure": {"cell": {"a": 4.075, "c": 22.747}, "sites": [["Ba", "6c", 0, 0, 0.2686], ["N", "3a", 0, 0, 0], ["Cl", "3b", 0, 0, 0.5]], "relaxed_in": "r²SCAN+rVV10", "starting_structure": "a calculated one from the Materials Project"}, "values": {"net_doping_per_cm3": [1e+18, 1e+19, 1e+20, 1e+21], "seebeck_coefficient_microvolt_per_K": {"300 K": [-528, -331, -150, -40], "600 K": [-618, -420, -228, -77], "900 K": [-671, -473, -278, -109]}, "seebeck_coefficient_with_scattering_by_density_of_states_microvolt_per_K": {"300 K": [-478, -284, -113, -23], "600 K": [-570, -373, -185, -48], "900 K": [-622, -424, -231, -71]}, "seebeck_coefficient_by_axis_microvolt_per_K": {"a": {"300 K": [-528, -332, -150, -41], "600 K": [-619, -422, -230, -79], "900 K": [-673, -475, -281, -113]}, "c": {"300 K": [-527, -330, -149, -38], "600 K": [-616, -418, -226, -72], "900 K": [-666, -468, -273, -100]}}, "conductivity_over_relaxation_time_1e18_per_ohm_m_s": {"300 K": [0.05, 0.5, 5.0, 47], "600 K": [0.049, 0.49, 4.9, 46], "900 K": [0.048, 0.48, 4.8, 45]}, "conductivity_over_relaxation_time_by_axis_1e18_per_ohm_m_s": {"a": {"300 K": [0.053, 0.53, 5.2, 50], "600 K": [0.052, 0.52, 5.1, 49], "900 K": [0.051, 0.51, 5.1, 49]}, "c": {"300 K": [0.046, 0.45, 4.5, 40], "600 K": [0.044, 0.44, 4.4, 40], "900 K": [0.042, 0.42, 4.2, 38]}}, "fermi_level_above_the_conduction_band_bottom_eV": {"300 K": [-0.09, -0.03, 0.05, 0.27], "600 K": [-0.24, -0.12, 0.01, 0.26], "900 K": [-0.41, -0.23, -0.04, 0.24]}, "conductivity_mass_in_electron_masses": {"300 K": [0.56, 0.56, 0.57, 0.6], "600 K": [0.57, 0.57, 0.58, 0.61], "900 K": [0.59, 0.59, 0.59, 0.62]}, "seebeck_mass_in_electron_masses": {"300 K": [1.3, 1.3, 1.3, 1.3], "600 K": [1.3, 1.3, 1.3, 1.3], "900 K": [1.3, 1.3, 1.3, 1.3]}, "highest_power_factor_over_relaxation_time_1e10_W_per_m_K2_s": {"300 K": 11, "600 K": 31, "900 K": 56}, "doping_at_that_power_factor_per_cm3": {"300 K": 1e+20, "600 K": 4e+20, "900 K": 6e+20}, "seebeck_coefficient_at_that_power_factor_microvolt_per_K": {"300 K": -129, "600 K": -135, "900 K": -138}, "gap_of_these_bands_eV": 1.88}, "ground_state": {"method": "r²SCAN+rVV10", "program": "dft", "energy_above_hull_meV_per_atom": 0, "magnetic_order": "none"}, "notes_on_the_results": {"notes": ["The bands are r²SCAN's, corrected by a fit to HSE06's own levels at 58 k-points. Near the edges the fit misses a point that is left out of it by about 2 meV, on average.", "The bands have a gap of 1.88 eV, against a gap of 1.20 eV in r²SCAN with spin–orbit coupling.", "Within 0.3 eV of their bottom, the conduction bands have minima at the zone-boundary point k = (0, 0.5, 1) (3 valleys). Here k is in the reciprocal axes of the conventional cell. Valleys with a barrier of under 15 meV between them count as one."]}, "run_times": {"this_property": ["r²SCAN single point, 2 runs (4 atoms): 4 s (100 k-points) and 5 s (392 k-points) on 4 vCPUs (AMD EPYC).", "r²SCAN single point with band energies, 2 runs (4 atoms, 100 k-points): 3 s (bands at 68 k-points) and 4 s (bands at 5 k-points) on 4 vCPUs (AMD EPYC).", "r²SCAN+SOC single point with band energies, 3 runs (4 atoms, 100 k-points): from 8 s (bands at 10 k-points) to 25 s (bands at 75 k-points) on 4 vCPUs (Intel Xeon), summing to 46 s.", "r²SCAN+SOC single point with band energies (4 atoms, 100 k-points, bands at 125 k-points): 9 s on 16 vCPUs (AMD EPYC).", "Gaussian-process model of a hybrid's correction to the bands, 3 runs: 1 s each on 4 vCPUs (AMD EPYC), summing to 3 s.", "HSE06+SOC single point with band energies, 2 runs (4 atoms, 64 k-points, light settings): 36 s (bands at 20 k-points) and 63 s (bands at 28 k-points) on 16 vCPUs.", "BoltzTraP2, band interpolation and Boltzmann transport (4 atoms, 4 bands, 216 irreducible k-points): 4 s on 4 vCPUs (AMD EPYC).", "BoltzTraP2, band interpolation and search for valleys (4 atoms, 4 bands, 216 irreducible k-points): 3 s on 4 vCPUs (AMD EPYC).", "Together these used 34 vCPU-minutes."]}}